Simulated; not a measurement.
{"formula": "SrScCu2", "space_group": "P4/mmm", "property": "optical response and colour of a metal", "method": {"name": "r²SCAN", "program": "dft", "known_error": "In our tests on 21 metals, its reflectance near 633 nm missed the measured one by 4 percentage points in the median, but by 19 to 28 in copper, TiN and AuAl₂, and in an earlier test by 38 in VN."}, "notes": ["The spectrum is that of independent particles, without local fields or spin–orbit coupling. The free electrons' damping isn't calculated, but taken as 0.1 eV. The transitions between bands are smeared by 0.1 eV, and their lifetimes, which would smooth peaks and dips, are left out.", "A reflectance is a flat surface's at normal incidence, and the colour is that of its mirror reflection in daylight. They and ε are means over polarisations. The film is free-standing and has that mean ε, and the sunlight is AM1.5G. The sphere is far smaller than the wavelength, and a value for a range is a mean over photon energy. The dip is the lowest clear local minimum from 390 to 750 nm, and its place is only rough.", "r²SCAN puts the filled d bands of Cu too high, so any transitions from them begin too low, in a true metal by some tenths of an eV.", "The lowest plasmon is taken as the first energy at which ε₁ rises through zero with an ε₂ under 2, or under 5 if that zero is sharp. The strongest peak of energy loss can lie far higher. Over 8 eV ε₁ often grazes zero, so the plasmon can be many eV wide, and another zero could have counted. Its energy hasn't been tested against measurement."], "values": {"unscreened_plasma_energy_of_free_electrons_eV": 4.48, "least_unscreened_plasma_energy_over_polarisations_eV": 3.81, "polarisation_of_plasmon_and_onset": "across c", "lowest_plasmon_eV": 11.17, "interband_onset_eV": null, "reflectance_percent": {"450 nm": 38, "550 nm": 46, "633 nm": 44, "650 nm": 44}, "permittivity_at_633_nm": {"ε1": -0.14, "ε2": 10}, "dip_in_reflectance": {"wavelength_nm": 430, "reflectance_percent": 37}, "interband_ε2": {"0.5 eV": 59, "0.75 eV": 40, "1 eV": 16, "1.25 eV": 13, "1.5 eV": 7.7, "2 eV": 10, "3 eV": 8.6, "5 eV": 6.5}, "plasmonic_quality_−ε1/ε2_at_633_nm": 0.01, "colour_CIELAB": {"L*": 73, "a*": -2, "b*": 8, "C*": 8}, "sunlight_absorbed_by_an_opaque_piece_percent": 42, "daylight_through_a_10_nm_film_percent": 41, "width_of_hyperbolic_range_eV": 0.0, "absorption_of_a_small_sphere_in_water_um2_per_um3": {"400 to 700 nm": 26, "700 to 1350 nm": 10}, "mean_interband_ε2_from_800_to_2500_nm": 24}, "structure": {"cell": {"a": 3.46, "c": 7.076}, "sites": [["Sr", "1a", 0, 0, 0], ["Sc", "1b", 0, 0, 0.5], ["Cu", "2h", 0.5, 0.5, 0.317]], "relaxed_in": "r²SCAN", "starting_structure": "a calculated one from the Alexandria database"}, "ground_state": {"method": "r²SCAN", "program": "dft", "energy_above_hull_meV_per_atom": 120, "magnetic_order": "none"}, "notes_on_the_results": {"notes": ["The free electrons' plasma energy is 4.48 eV (4.8 across c and 3.8 along c). The plasmon is given for light polarised across c, where the crystal conducts best. That polarisation's ε₁ first rises through zero at 2.68 eV, but with an ε₂ of 7.3 that is too damped to count as a plasmon. The lowest zero that is sharp, or has little loss, is the plasmon at 11.17 eV. By axis, the lowest plasmons are: none under 8 eV (a zero at 2.68 eV is too damped) across c and 6.66 eV (a zero at 1.71 eV is too damped) along c.", "Up to 8 eV, the mean ε₂ of the transitions between bands has local peaks of 11 at 2.1 eV and 3.6 at 7.0 eV. For light polarised across c, the ε₂ of the transitions between bands is already over 1 at 0.3 eV, the lowest energy that is looked at, so no onset is given. A clear window, in which it stays under 1 just above the plasmon, is looked for only where the plasmon lies under 5 eV.", "At 633 nm, by axis, ε is −1.7 + 9.1i across c and 3.1 + 13i along c. Depending on the polarisation, it reflects 45% across c and 42% along c, a contrast of 3 points.", "Between 0.5 and 5 eV, a small sphere of it in water absorbs with its most prominent peak at 1.68 eV, where its cross-section for each volume is 24 μm² per μm³ and ε is −4.4 + 6.7i for the polarisation that absorbs most. By 5 eV that cross-section has risen further, to 77. The sphere's plasmon needs ε₁ near −3.5 and a small ε₂.", "From 1.71 eV to 2.12 eV, ε₁ is negative for one polarisation and positive for another, and that is the widest of several such stretches. But to count as hyperbolic it has to be larger in size than ε₂ in both, and no such range is 0.05 eV wide. Within that stretch it comes nearest at 1.84 eV, where ε is −2.3 + 8.5i across c and 2.8 + 10i along c."]}, "run_times": {"this_property": ["r²SCAN single point with independent-particle optics (4 atoms, 648 k-points, 324-point k-mesh for the optics, 67 bands, k·p interpolation between the k-points): 25 s on 4 vCPUs (AMD EPYC)."]}}